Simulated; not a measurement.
{"formula": "CrV2S4", "space_group": "C2/m", "property": "vacancy", "of": {"defect": "Cr vacancy", "charge": 0}, "method": {"name": "r²SCAN supercell, relaxed in a fixed cell", "program": "dft", "known_error": "In 25 pure metals the vacancy's energy was 0.3 eV from the measured one on average and up to 1.1 eV off; no alloy or metallic compound was checked, and of magnetic compounds only two oxides, whose O vacancies were 0.3 and 0.9 eV too high."}, "notes": ["It is in an antiferromagnetic supercell of 70 atoms that repeats every 10.6 Å.", "In the compound the chemical potential of Cr is at most its element's, and wherever it is lower, the vacancy costs less by as much.", "The remaining notes are on the crystal's structure and ground state.", "r²SCAN can give a metal moments that are too large, or that the real one lacks, and can choose the wrong order."], "caution": "The crystal's structure or ground state is in some doubt; see the notes after the results.", "structure": {"cell": {"a": 12.551, "b": 3.399, "c": 6.001, "beta": 116.35}, "sites": [["Cr", "2a", 0, 0, 0], ["V", "4i", 0.2615, 0, 0.2997], ["S", "4i", 0.1137, 0, 0.4436], ["S", "4i", 0.3672, 0, 0.0262]], "relaxed_in": "r²SCAN", "starting_structure": "a calculated one from the Materials Project"}, "values": {"formation_energy_with_its_atom_put_in_its_element_eV": 2.23, "the_same_with_no_atom_moved_eV": 2.73, "element_as": "antiferromagnetic bcc Cr (space group Im-3m)", "change_of_net_moment_muB": 1.7}, "ground_state": {"method": "r²SCAN", "program": "dft", "energy_above_hull_meV_per_atom": 16, "magnetic_order": "antiferromagnetic"}, "notes_on_the_results": {"notes": ["Relaxing moves the nearest atoms: 6 S by 0.04 Å outwards on average.", "A learned potential (PET-OMat) gave DFT its first guess, and found no other low minimum by pushing the atoms around this vacancy.", "The remaining notes are on the crystal's structure and ground state.", "In its magnetic order, a distortion strains the crystal by up to 0.5% and shifts atoms by up to 0.02 Å, which is averaged out in the structure that is given.", "The ground state's bands, in r²SCAN, touch or overlap only slightly, and that functional can close a real gap."]}, "run_times": {"this_property": ["The learned potential PET-OMat, relaxations of a supercell with a vacancy (69 atoms, 1 defect position): 60 s on 16 vCPUs (Intel Xeon).", "r²SCAN relaxation in a fixed cell, 2 runs (18 k-points, spin-polarised): 86 s (70 atoms, 4 steps) and 94 s (69 atoms, 6 steps) on 16 vCPUs.", "r²SCAN single point, 4 runs (spin-polarised): from 13 s (14 atoms, 90 k-points) to 8.8 min (69 atoms, 150 k-points) on 16 vCPUs (Intel Xeon), summing to 13 min.", "Together these used 4.6 vCPU-hours.", "Its runs, timed or not, include those on the perfect crystal, but not any shared ones behind its element's energy."]}}